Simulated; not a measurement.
{"formula": "La3Sc5O12", "space_group": "Ia-3d", "property": "dielectric response", "method": {"name": "r²SCAN perturbation theory, at 0 K", "program": "dft", "known_error": "In our tests against measurements, in r²SCAN, electronic permittivities under 5, in transition metals' compounds, were typically 10% off (4 crystals), and static ones under 20 were 4% off (85, mostly measured at room temperature)."}, "notes": ["The indices and the reflectance, at normal incidence, hold well below the gap and above the vibrations, and the polarisability is by Clausius and Mossotti's relation.", "Tensors have x along a and y in the plane of a and b, and a Born tensor is that of the atom at its site's listed position, with a row for each direction of the field. An element's sites are numbered in the structure's order.", "The listed frequencies are harmonic, at Γ and transverse, with each degenerate set given once. Stability away from Γ wasn't calculated.", "The remaining notes are on the crystal's structure and ground state.", "The gap in r²SCAN is typically 20 to 30% too narrow, by our tests."], "values": {"static_permittivity": 17.3, "electronic_permittivity": 4.1, "ionic_permittivity": 13.2, "refractive_index": 2.03, "principal_refractive_indices": [2.026, 2.026, 2.026], "birefringence": 0.0, "reflectance_below_the_gap": 0.115, "electronic_polarisability_Å3_per_formula_unit": 34.6, "static_permittivity_tensor": [[17.3, 0, 0], [0, 17.3, 0], [0, 0, 17.3]], "electronic_permittivity_tensor": [[4.1, 0, 0], [0, 4.1, 0], [0, 0, 4.1]], "born_charges_e": [{"site": "La", "mean": 4.07, "tensor": [[4.31, 0, 0], [0, 3.95, -0.11], [0, -0.11, 3.95]]}, {"site": "Sc1", "mean": 3.92, "tensor": [[3.92, 0.07, 0.32], [0.32, 3.92, 0.07], [0.07, 0.32, 3.92]]}, {"site": "Sc2", "mean": 3.32, "tensor": [[4.02, 0, 0], [0, 2.96, -0.07], [0, 0.07, 2.96]]}, {"site": "O", "mean": -2.5, "tensor": [[-2.43, 0.11, -0.35], [0.1, -2.18, 0.19], [-0.31, 0.17, -2.88]]}], "infrared_active_frequencies_cm-1": [78, 102, 112, 139, 199, 212, 245, 261, 274, 299, 312, 335, 353, 402, 535, 546, 597], "permittivity_that_each_adds": [0.07, 2.12, 0.49, 0.21, 2.38, 1.3, 0.02, 0.49, 0.0, 0.0, 4.26, 0.12, 0.01, 0.01, 0.98, 0.64, 0.06], "other_optical_frequencies_cm-1": [86, 95, 99, 101, 108, 117, 117, 123, 136, 140, 149, 153, 162, 170, 171, 175, 181, 186, 195, 211, 220, 223, 233, 237, 245, 248, 250, 253, 257, 259, 262, 263, 273, 274, 279, 285, 288, 304, 307, 308, 310, 313, 320, 324, 329, 330, 337, 340, 344, 364, 380, 382, 389, 403, 407, 408, 410, 438, 439, 459, 478, 480, 489, 548, 550, 552, 554, 559, 578, 607, 640, 646, 657, 664, 668, 679, 685, 689, 698, 715], "highest_polar_longitudinal_frequency_cm-1": 701}, "structure": {"cell": {"a": 13.16}, "sites": [["La", "24c", 0.125, 0, 0.25], ["Sc", "16a", 0, 0, 0], ["Sc", "24d", 0.375, 0, 0.25], ["O", "96h", 0.0269, 0.0541, 0.6503]], "relaxed_in": "r²SCAN", "starting_structure": "a calculated one from the Alexandria database"}, "ground_state": {"method": "r²SCAN", "program": "dft", "energy_above_hull_meV_per_atom": 81, "magnetic_order": "none"}, "notes_on_the_results": {"notes": ["Of the 13.2 that the ions add to the mean permittivity, 4.26 comes from the vibration at 312 cm⁻¹ (kinetic energy 65% Sc and 33% O), 2.38 from that at 199 cm⁻¹ (60% O, 21% La and 19% Sc) and 2.12 from that at 102 cm⁻¹ (49% Sc, 26% O and 25% La). The polar vibrations' mean frequency, weighted by what each adds and taken over inverse squares, is 181 cm⁻¹.", "The lowest optical vibration's kinetic energy is 82% La, and the highest one's 79% O and 20% Sc.", "The structure's symmetry forbids piezoelectricity."]}, "run_times": {"this_property": ["r²SCAN DFPT Γ-point phonons, permittivity and Born charges with their ground state (80 atoms, 2×2×2 k-mesh, further k-points of its own for the field's response): 3.5 min on 16 vCPUs (Intel Xeon)."]}}